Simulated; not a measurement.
{"formula": "Hf2Ta3Ir", "space_group": "P6_3/mmc", "property": "optical response and colour of a metal", "method": {"name": "r²SCAN", "program": "dft", "known_error": "In our tests on 21 metals, its reflectance near 633 nm missed the measured one by 4 percentage points in the median, but by 19 to 28 in copper, TiN and AuAl₂, and in an earlier test by 38 in VN."}, "notes": ["The spectrum is that of independent particles, without local fields or spin–orbit coupling. The free electrons' damping isn't calculated, but taken as 0.1 eV. The transitions between bands are smeared by 0.1 eV, and their lifetimes, which would smooth peaks and dips, are left out.", "A reflectance is a flat surface's at normal incidence, and the colour is that of its mirror reflection in daylight. They and ε are means over polarisations. The film is free-standing and has that mean ε, and the sunlight is AM1.5G. The sphere is far smaller than the wavelength, and a value for a range is a mean over photon energy.", "The lowest plasmon is taken as the first energy at which ε₁ rises through zero with an ε₂ under 2, or under 5 if that zero is sharp. The strongest peak of energy loss can lie far higher. Over 8 eV ε₁ often grazes zero, so the plasmon can be many eV wide, and another zero could have counted. Its energy hasn't been tested against measurement."], "values": {"unscreened_plasma_energy_of_free_electrons_eV": 3.41, "polarisation_of_plasmon_and_onset": "none, as they are those of the mean ε", "lowest_plasmon_eV": 20.07, "interband_onset_eV": null, "reflectance_percent": {"450 nm": 53, "550 nm": 61, "633 nm": 61, "650 nm": 62}, "permittivity_at_633_nm": {"ε1": -1.3, "ε2": 31}, "interband_ε2": {"0.5 eV": 48, "0.75 eV": 38, "1 eV": 43, "1.25 eV": 41, "1.5 eV": 33, "2 eV": 31, "3 eV": 14, "5 eV": 9.7}, "plasmonic_quality_−ε1/ε2_at_633_nm": 0.04, "colour_CIELAB": {"L*": 82, "a*": -1, "b*": 7, "C*": 7}, "sunlight_absorbed_by_an_opaque_piece_percent": 40, "daylight_through_a_10_nm_film_percent": 17, "width_of_hyperbolic_range_eV": 0.0, "absorption_of_a_small_sphere_in_water_um2_per_um3": {"400 to 700 nm": 14, "700 to 1350 nm": 3.6}, "mean_interband_ε2_from_800_to_2500_nm": 40}, "structure": {"cell": {"a": 5.529, "c": 8.601}, "sites": [["Hf", "4f", "1/3", "2/3", 0.0594], ["Ta", "6h", 0.831, 0.662, 0.25], ["Ir", "2a", 0, 0, 0]], "relaxed_in": "r²SCAN", "starting_structure": "a guess, made by putting other elements into another crystal's structure, and relaxing or resizing it with learned potentials"}, "ground_state": {"method": "r²SCAN", "program": "dft", "energy_above_hull_meV_per_atom": 0, "magnetic_order": "none"}, "notes_on_the_results": {"notes": ["The free electrons' plasma energy is 3.41 eV (3.4 across c and 3.5 along c). The mean ε₁ first rises through zero at 0.63 eV, but with an ε₂ of 43 that is too damped to count as a plasmon. The lowest zero that is sharp, or has little loss, is the plasmon at 20.07 eV.", "The mean ε₂ of the transitions between bands is already over 1 at 0.3 eV, the lowest energy that is looked at, so no onset is given. A clear window, in which it stays under 1 just above the plasmon, is looked for only where the plasmon lies under 5 eV.", "At 633 nm, depending on the polarisation, it reflects 60% across c and 63% along c, a contrast of 3 points.", "The absorption of a small sphere of it in water has no strong, clear peak between 0.5 and 5 eV, but rises to 52 μm² per μm³ by 5 eV. The sphere's plasmon needs ε₁ near −3.5 and a small ε₂.", "From 3.01 eV to 4.13 eV, ε₁ is negative for one polarisation and positive for another, and that is the widest of several such stretches. But to count as hyperbolic it has to be larger in size than ε₂ in both, and no such range is 0.05 eV wide. Within that stretch it comes nearest at 3.69 eV, where ε is 3.5 + 14i across c and −3.4 + 15i along c."]}, "run_times": {"this_property": ["r²SCAN single point with independent-particle optics (12 atoms, 320 k-points, 237 bands, k·p interpolation between the k-points): 2.7 min on 4 vCPUs (AMD EPYC)."]}}